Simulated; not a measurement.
{"formula": "Sr4Ag2Au5", "space_group": "P2/m", "property": "optical response and colour of a metal", "method": {"name": "r²SCAN", "program": "dft", "known_error": "In our tests on 21 metals, its reflectance near 633 nm missed the measured one by 4 percentage points in the median, but by 19 to 28 in copper, TiN and AuAl₂, and in an earlier test by 38 in VN."}, "notes": ["The spectrum is that of independent particles, without local fields or spin–orbit coupling. The free electrons' damping isn't calculated, but taken as 0.1 eV. The transitions between bands are smeared by 0.1 eV, and their lifetimes, which would smooth peaks and dips, are left out.", "A reflectance is a flat surface's at normal incidence, and the colour is that of its mirror reflection in daylight. They and ε are means over polarisations. The film is free-standing and has that mean ε, and the sunlight is AM1.5G. The sphere is far smaller than the wavelength, and a value for a range is a mean over photon energy. The dip is the lowest clear local minimum from 390 to 750 nm, and its place is only rough.", "r²SCAN puts the filled d bands of Au too high, so any transitions from them begin too low, in a true metal by some tenths of an eV.", "The lowest plasmon is taken as the first energy at which ε₁ rises through zero with an ε₂ under 2, or under 5 if that zero is sharp. The strongest peak of energy loss can lie far higher. Over 8 eV ε₁ often grazes zero, so the plasmon can be many eV wide, and another zero could have counted. Its energy hasn't been tested against measurement."], "structure": {"cell": {"a": 7.765, "b": 4.181, "c": 8.997, "beta": 92.21}, "sites": [["Sr", "2m", 0.2297, 0, 0.3641], ["Sr", "2m", 0.2671, 0, 0.8679], ["Ag", "2n", 0.4303, 0.5, 0.6321], ["Au", "1b", 0, 0.5, 0], ["Au", "2n", 0.0806, 0.5, 0.6416], ["Au", "2n", 0.3646, 0.5, 0.115]], "relaxed_in": "r²SCAN", "starting_structure": "a calculated one from the Alexandria database"}, "values": {"unscreened_plasma_energy_of_free_electrons_eV": 3.96, "least_unscreened_plasma_energy_over_polarisations_eV": 3.63, "polarisation_of_plasmon_and_onset": "in the direction in which the crystal conducts best", "lowest_plasmon_eV": 8.05, "interband_onset_eV": null, "reflectance_percent": {"450 nm": 50, "550 nm": 52, "633 nm": 49, "650 nm": 48}, "permittivity_at_633_nm": {"ε1": -3.7, "ε2": 13}, "dip_in_reflectance": {"wavelength_nm": 690, "reflectance_percent": 48}, "interband_ε2": {"0.5 eV": 56, "0.75 eV": 26, "1 eV": 15, "1.25 eV": 14, "1.5 eV": 14, "2 eV": 12, "3 eV": 4.9, "5 eV": 4.8}, "plasmonic_quality_−ε1/ε2_at_633_nm": 0.29, "colour_CIELAB": {"L*": 77, "a*": -3, "b*": 1, "C*": 3}, "sunlight_absorbed_by_an_opaque_piece_percent": 43, "daylight_through_a_10_nm_film_percent": 37, "width_of_hyperbolic_range_eV": 0.0, "absorption_of_a_small_sphere_in_water_um2_per_um3": {"400 to 700 nm": 26, "700 to 1350 nm": 11}, "mean_interband_ε2_from_800_to_2500_nm": 21}, "ground_state": {"method": "r²SCAN", "program": "dft", "energy_above_hull_meV_per_atom": 57, "magnetic_order": "none"}, "notes_on_the_results": {"notes": ["The free electrons' plasma energy is 3.96 eV (4.4 at 30° from a, 3.8 along b and 3.6 at 28° from c). The plasmon is given for light polarised in the direction in which the crystal conducts best. With the transitions between bands, the lowest plasmon lies at 8.05 eV, where that polarisation's ε₁ rises through zero and ε₂, with the free electrons' part, is 1.3.", "Up to 8 eV, the mean ε₂ of the transitions between bands has a local peak of 4.9 at 5.1 eV. For light polarised in the direction in which the crystal conducts best, the ε₂ of the transitions between bands is already over 1 at 0.3 eV, the lowest energy that is looked at, so no onset is given. A clear window, in which it stays under 1 just above the plasmon, is looked for only where the plasmon lies under 5 eV.", "At 633 nm, by axis, ε is −11 + 19i at 33° from a, −1.8 + 14i at 31° from c and 1.9 + 5.9i along b. Depending on the polarisation, the reflectance runs from 28 to 66%, a contrast of 38 points.", "Between 0.5 and 5 eV, a small sphere of it in water absorbs with its most prominent peak at 3.64 eV, where its cross-section for each volume is 67 μm² per μm³ and ε is −2.0 + 3.8i for the polarisation that absorbs most. The sphere's plasmon needs ε₁ near −3.5 and a small ε₂.", "From 1.66 eV to 5.34 eV, ε₁ is negative for one polarisation and positive for another, and that is the widest of several such stretches. But to count as hyperbolic it has to be larger in size than ε₂ in both, and no such range is 0.05 eV wide. Within that stretch it comes nearest at 3.16 eV, where ε is −4.2 + 4.1i at 44° from c and 2.8 + 4.6i along b."]}, "run_times": {"this_property": ["r²SCAN single point with independent-particle optics (11 atoms, 216 k-points, 108-point k-mesh for the optics, 189 bands, k·p interpolation between the k-points): 65 s on 16 vCPUs (AMD EPYC)."]}}